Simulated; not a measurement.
{"title": "F• taking H from (*Si)₂(*SiH)SiH, on Si(100)-(2×1), with one H on each dimer atom", "sort": "abstraction by a radical", "process": "chemical etching, by neutral molecules or atoms in a vacuum, with no ions, light or solvent", "equation": "(*Si)₂(*SiH)SiH + F(g) → (*Si)₂(*SiH)Si• + HF(g)", "notation": "A star marks an atom that is bound to the rest of the solid, a dot a dangling bond, and (g) one molecule or atom in the gas.", "surface": "Si(100)-(2×1), with one H on each dimer atom.", "molecules": ["F, fluorine atom"], "series": [{"series": "A radical takes an atom from the surface (the surface: Si(100)-(2×1), with one H on each dimer atom; the site: 1; the bond: to H; the atom's end groups: H; the atom's bonds to the solid: 3)", "what_changes": "the etchant", "here": "F"}, {"series": "A radical takes an atom from the surface (the etchant: F; the atom's end groups: H; the atom's bonds to the solid: 3; the kind of bond: an end group's)", "what_changes": "the surface and its site", "here": "Si(100)-(2×1), with one H on each dimer atom; site 1; (*Si)₂(*SiH)SiH; bond to H"}], "method": {"slab": "The slab was cut from the bulk crystal, with 7 atomic layers and an H-capped back. The lowest 2 layers and their H are held. For this record DFT relaxed all but the 32 held atoms of the slab's 80 (Si₅₆H₂₄), in a periodic cell of 10.87 by 10.87 Å at 90° (1.18 nm²) that is 25 Å high.", "dft": "Plane-wave PAW DFT, with a cutoff of 570 eV (around which the plane waves fade out), a 2×2 mesh of k-points shifted from Γ by 0.5 and 0.5 of a step, Gaussian smearing of 0.01 eV and a dipole correction. Each gas is one molecule in a box, at the same cutoff. Structures were converged on r²SCAN+rVV10's own forces, to 0.03 eV/Å unless a doubt says otherwise, by our optimiser, in which a learned potential only chooses the next point. Each energy is then a single point with a search for lower electronic states, magnetic ones included. The values in HSE06-D3(BJ), rev-vdW-DF2 and RPBE are such single points on r²SCAN+rVV10's structures, and not those methods' own minima or saddles. RPBE has no dispersion term, so can put a state that dispersion binds, as it does a large adsorbed molecule, far too high.", "search": "Paths were searched with the potential PET-MAD (PET-MAD-S 1.6, learned from r²SCAN without spin), with D3(BJ) added. From 1 choice of reacting atoms it relaxed 108 poses with the bonds half made, tried to climb from 15 of them to saddles, and drove the bonds from 10 other starts, and found 15 paths, repeats included. One of the lowest paths was then tried in DFT. A lower path, or another reaction altogether, may exist. Any barrier between the gas and the path's start wasn't searched for in DFT. Beside those counts, a second search from 40 new starts, with another learned potential, offered DFT no further path. The lowest product was also sought by a second search, from new starts.", "clusters": "A value “on a cluster” is the slab's in HSE06-D3(BJ), plus the named method's less HSE06-D3(BJ)'s on H10FSi4, which is cut from each structure around the reacting atoms, with H on its 8 cut bonds. A gas is its own cluster. Those runs are the DFT code's, all-electron and scalar-relativistic, with the functionals in x2c-TZVPPall with added diffuse functions, and with no counterpoise correction. CCSD(T) is on restricted Hartree–Fock orbitals, with a frozen core and frozen natural orbitals, in x2c-TZVPPall, and MP2 adds the step to x2c-QZVPPall with diffuse functions, without extrapolating. Whatever the cluster leaves out, such as most of a molecule's binding by dispersion, stays the hybrid's. As a test of the cut, the change from r²SCAN+rVV10 to HSE06-D3(BJ) in the reaction energy differs by 0.05 eV between cluster and slab, or 2% of that value.", "zero_point_terms": "They are harmonic, from the vibrations of 7 atoms at and around the reacting bonds, with all the others held.", "warnings": "The optimiser's points go through the program's interface for dynamics, which can warn of a trajectory's energy whenever the search jumps to an unrelated structure. A real change of electronic state at a given structure shows against its single point, and is then listed as a doubt."}, "known_errors": ["For five abstractions of H from silanes and germane by H or Br atoms in the gas, whose measured activation energies are 0.03 to 0.22 eV, r²SCAN+rVV10 and HSE06-D3(BJ) gave no barrier, and CCSD(T) on r²SCAN+rVV10's paths was 67% too low, so all missed our mark.", "In a random 44 steps with a whole barrier, a harder search from another seed moved that by a mean 0.04 eV (3%), and lowered no highest saddle by over 0.05 eV, but in two it found only a barrier 0.3 or 0.5 eV (5 or 48%) higher. Of eight with a partial or stray path, it lowered one by 1.05 eV (75% of those barriers' mean). Of 11 with no barrier, it gave a saddle in one. ", "Energies are electronic ones, extrapolated to no smearing, with no zero-point, thermal or entropy terms and no spin–orbit coupling. They hold for this slab and coverage, and the slab's size wasn't varied for this case."], "doubts": ["Semilocal DFT spreads an unpaired electron too widely, which usually lowers a radical's barriers, and can remove them.", "This is the flat monohydride, whereas a wafer that was last cleaned in HF is rougher and richer in H."], "reacting_bonds": {"mechanism_searched": "The radical takes H from Si, and leaves with it.", "site_and_mechanism": "directly", "bonds_to_form": ["F81–H73"], "bonds_to_break": ["Si49–H73"]}, "outcome": "No barrier was found along this path. DFT followed it downhill to the reacted state. It starts 0.51 eV below the reactants apart, with the gas's nearest atom 2.6 Å from one of the surface's. The step's largest rise is from the path's end to the products apart.", "values": [{"quantity": "barrier from the path's start to its end", "definition": "No saddle was found, in r²SCAN+rVV10. The other methods didn't test that.", "eV": {"r²SCAN+rVV10": 0.0}}, {"quantity": "largest rise", "definition": "Each method's own largest rise from one state to a later one, between the reactants and the products, among the states that it calculated. In r²SCAN+rVV10 it's from the path's end to the products apart.", "eV": {"r²SCAN+rVV10": 0.18, "CCSD(T) on a cluster": 0.09, "HSE06-D3(BJ)": 0.15, "rev-vdW-DF2": 0.15, "RPBE": 0.0, "ωB97M-V on a cluster": 0.11}, "agreement": "The slab's 3 methods with dispersion span 0.03 eV, or 17% of r²SCAN+rVV10's value.", "zero_point_term_to_add_eV": {"r²SCAN+rVV10": -0.03}}, {"quantity": "reaction energy", "definition": "The energy of the products apart less that of the reactants apart. It's negative where the step releases energy. The surface after was relaxed from this path's end, and may not be in its lowest form.", "eV": {"r²SCAN+rVV10": -2.51, "CCSD(T) on a cluster": -2.47, "HSE06-D3(BJ)": -2.5, "rev-vdW-DF2": -2.74, "RPBE": -2.61, "ωB97M-V on a cluster": -2.41}, "agreement": "The slab's 3 methods with dispersion agree on the sign, and span 0.24 eV, or 10% of r²SCAN+rVV10's value. RPBE, without dispersion, has the same sign as r²SCAN+rVV10.", "zero_point_term_to_add_eV": {"r²SCAN+rVV10": 0.04}}, {"quantity": "reaction energy before anything leaves", "definition": "The energy of the path's end less that of the reactants apart.", "eV": {"r²SCAN+rVV10": -2.69, "CCSD(T) on a cluster": -2.56, "HSE06-D3(BJ)": -2.65, "rev-vdW-DF2": -2.89, "RPBE": -2.6, "ωB97M-V on a cluster": -2.52}, "agreement": "The slab's 3 methods with dispersion agree on the sign, and span 0.24 eV, or 9% of r²SCAN+rVV10's value. RPBE, without dispersion, has the same sign as r²SCAN+rVV10.", "zero_point_term_to_add_eV": {"r²SCAN+rVV10": 0.07}}, {"quantity": "desorption energy of what leaves", "definition": "The energy of the products apart less that of the path's end. It includes the surface's relaxation afterwards, and no barrier to it was searched for.", "eV": {"r²SCAN+rVV10": 0.18, "CCSD(T) on a cluster": 0.09, "HSE06-D3(BJ)": 0.15, "rev-vdW-DF2": 0.15, "RPBE": -0.01, "ωB97M-V on a cluster": 0.11}, "agreement": "The slab's 3 methods with dispersion agree on the sign, and span 0.03 eV, or 17% of r²SCAN+rVV10's value.", "zero_point_term_to_add_eV": {"r²SCAN+rVV10": -0.03}}], "notes": ["A separate search over sites and conformers found no product of this equation alone that lies more than 0.05 eV below this path's."], "states": {"about": "All of these are r²SCAN+rVV10's, unless a key names another method. An atom's number is its place in the cell, and a bonded neighbour is any atom within about 1.3 times the sum of the covalent radii, which at a saddle can be a mere contact. Energies count from the surface before the step, with any arriving gas far away. Stiff vibrations are the harmonic ones above 1300 cm⁻¹, of the atoms around the reacting bonds alone. Bader's charges are left out where their basins were doubtful, and on a slab with covalent bonds between like atoms, where their signs can mislead. Löwdin's are on another scale, and are too positive by the electrons that their orbitals miss, as their mean shows. Atoms' moments are Hirshfeld's. A slab's gap and edges are those of the whole thin slab at its k-points, surface states and underside included, so they aren't the material's own. Those points omit Γ, so they can overstate even the slab's gap, and serve only to compare states. Where a molecule has no bound empty level, its LUMO is a state of its box. The dipole is the whole cell's, and is positive where its positive end is on top.", "in_order": [{"state": "the surface before the step", "is": "a minimum", "lengths_Å": {"Si49–H73": 1.49}, "stiff_vibrations_per_cm": [2155, 2162], "bonded_neighbours_Å": {"Si49": "H73 1.49, Si41 2.36, Si48 2.36, Si52 2.41", "H73": "Si49 1.49"}, "loewdin_charges_e": {"Si49": 0.15, "H73": -0.04, "mean of all atoms": 0.04}, "gap_eV": {"r²SCAN+rVV10": 1.69, "HSE06-D3(BJ)": 2.12}, "band_edges_from_the_vacuum_eV": {"r²SCAN+rVV10": {"highest_filled": -5.24, "lowest_empty": -3.56}, "HSE06-D3(BJ)": {"highest_filled": -5.49, "lowest_empty": -3.37}}, "dipole_e_Å": 0.04}, {"state": "the arriving gas", "is": "an atom of F", "bonded_neighbours_Å": {"F81": "none"}, "loewdin_charges_e": {"F81": 0.0, "mean of all atoms": 0.0}, "moments_muB": {"molecule": 1.0, "F81": 1.0}}, {"state": "the path's start", "is": "no minimum, but the point from which DFT's free relaxation began, as the potential's search placed it", "energy_eV": -0.51, "lengths_Å": {"F81–H73": 2.64, "Si49–H73": 1.49}}, {"state": "the path's end", "is": "a minimum", "energy_eV": -2.69, "lengths_Å": {"F81–H73": 0.93, "Si49–H73": 2.56}, "stiff_vibrations_per_cm": [2172, 3806], "bonded_neighbours_Å": {"Si49": "Si41 2.34, Si48 2.34, Si52 2.40", "H73": "F81 0.93", "F81": "H73 0.93"}, "loewdin_charges_e": {"Si49": -0.02, "H73": 0.48, "F81": -0.45, "mean of all atoms": 0.04}, "moments_muB": {"cell": 1.0, "Si49": 0.54}, "gap_eV": {"r²SCAN+rVV10": 1.07, "HSE06-D3(BJ)": 1.4}, "dipole_e_Å": -0.14}, {"state": "the surface after the step", "is": "a minimum", "stiff_vibrations_per_cm": [2160], "bonded_neighbours_Å": {"Si49": "Si48 2.34, Si41 2.34, Si52 2.40"}, "loewdin_charges_e": {"Si49": 0.03, "mean of all atoms": 0.04}, "moments_muB": {"cell": 1.0, "Si49": 0.6}, "gap_eV": {"r²SCAN+rVV10": 1.13, "HSE06-D3(BJ)": 1.46}, "band_edges_from_the_vacuum_eV": {"r²SCAN+rVV10": {"highest_filled": -5.1, "lowest_empty": -3.97}, "HSE06-D3(BJ)": {"highest_filled": -5.28, "lowest_empty": -3.82}}, "dipole_e_Å": 0.03}, {"state": "the leaving gas", "is": "a molecule of HF", "lengths_Å": {"F81–H73": 0.92}, "stiff_vibrations_per_cm": [4094], "bonded_neighbours_Å": {"H73": "F81 0.92", "F81": "H73 0.92"}, "loewdin_charges_e": {"H73": 0.53, "F81": -0.46, "mean of all atoms": 0.04}, "homo_lumo_gap_eV": {"r²SCAN+rVV10": 9.74, "HSE06-D3(BJ)": 10.74}}]}, "structures": {"about": "Positions in Å of the reacting groups and the atoms that hold them, with the vacuum along +z. The minima and saddles are r²SCAN+rVV10's. The slab is periodic in its plane, so two bonded atoms may be printed a cell apart.", "the path's start": "Si41 4.15 6.71 13.75; Si48 1.44 4.00 13.75; Si49 3.22 4.93 15.00; Si52 4.93 3.23 14.97; H73 2.84 5.31 16.39; F81 2.50 5.35 19.01", "the path's end": "Si41 4.16 6.74 13.72; Si48 1.41 3.99 13.73; Si49 3.25 4.91 14.86; Si52 4.95 3.21 14.93; H73 2.83 3.78 17.11; F81 2.62 2.97 17.53"}, "run_times": ["search for the step's paths with the learned potential PET-MAD and D3(BJ) (81 atoms): 493 s on 16 vCPUs (AMD EPYC).", "starts for a second search with the learned potential PET-MAD and D3(BJ) (81 atoms): 124 s on 8 vCPUs (Intel Xeon).", "searches for saddles and their ends with a learned potential, and not DFT (81 atoms): 14 s on one shared H100.", "r²SCAN+rVV10 relaxation, with the learned potential PET-MAD choosing the steps, 8 runs (79 to 81 atoms): 26 to 561 s each on 16 vCPUs (AMD EPYC).", "r²SCAN+rVV10 single point, with a search for lower electronic states, 10 runs (79 to 81 atoms): 57 to 276 s each on 16 vCPUs (AMD EPYC).", "r²SCAN+rVV10 relaxation of a molecule in the DFT code, with the learned potential PET-MAD choosing the steps, 2 runs (1 to 2 atoms): 16 to 19 s each on 8 vCPUs (AMD EPYC).", "r²SCAN+rVV10 single point of a molecule in the DFT code, with a search for lower electronic states, 2 runs (1 to 2 atoms): 20 to 22 s each on 8 vCPUs (AMD EPYC).", "r²SCAN+rVV10 search for saddles and their ends in the DFT code, with the learned potential PET-MAD choosing the steps (81 atoms): 520 s on 16 vCPUs (AMD EPYC).", "search for the lowest product with the learned potential PET-MAD and D3(BJ) (81 atoms): 65 s on 16 vCPUs (AMD EPYC).", "first guesses at the step's saddles with the learned potential PET-MAD and D3(BJ) (81 atoms): 276 s on 16 vCPUs (AMD EPYC).", "relaxations with a learned potential, and not DFT (79 atoms): 6 s on one shared H100.", "checks of the proposed structures with the learned potential PET-MAD and D3(BJ) (81 atoms): 19 s on 8 vCPUs (AMD EPYC).", "rev-vdW-DF2 single point of a molecule in the DFT code, with a search for lower electronic states, 2 runs (1 to 2 atoms): 14 to 17 s each on 8 vCPUs (AMD EPYC).", "RPBE single point of a molecule in the DFT code, with a search for lower electronic states, 2 runs (1 to 2 atoms): 8 to 10 s each on 8 vCPUs (AMD EPYC).", "HSE06-D3(BJ) single point of a molecule in the DFT code, with a search for lower electronic states, 2 runs (1 to 2 atoms): 10 to 14 s each on 8 vCPUs (AMD EPYC).", "rev-vdW-DF2 single point, with a search for lower electronic states (80 atoms): 30 s on 16 vCPUs (AMD EPYC).", "RPBE single point, with a search for lower electronic states (80 atoms): 23 s on 16 vCPUs (AMD EPYC).", "HSE06-D3(BJ) single point, with a search for lower electronic states (80 atoms): 16 s on one H200.", "rev-vdW-DF2 single points on 2 structures in the DFT code, with a search for lower electronic states (81 atoms): 112 s on 16 vCPUs (AMD EPYC).", "RPBE single points on 2 structures in the DFT code, with a search for lower electronic states (81 atoms): 90 s on 16 vCPUs (AMD EPYC).", "HSE06-D3(BJ) single points on 2 structures in the DFT code, with a search for lower electronic states (81 atoms): 26 s on one H200.", "r²SCAN+rVV10 force constants by finite differences in the DFT code, 3 runs (79 to 81 atoms): 182 to 491 s each on 16 vCPUs (AMD EPYC).", "r²SCAN+rVV10 force constants by finite differences in the DFT code, 2 runs (1 to 2 atoms): 24 to 34 s each on 8 vCPUs (AMD EPYC).", "single points of a molecule or a capped cluster in HSE06-D3(BJ), ωB97M-V, r²SCAN+rVV10, in a triple-zeta basis, in the DFT code, 5 runs (1 to 15 atoms): 3 to 15 s each on 8 vCPUs (AMD EPYC).", "CCSD(T) of a molecule or a capped cluster in a triple-zeta basis, with MP2 in a quadruple-zeta one, in the DFT code, 5 runs (1 to 15 atoms): 5 to 227 s each on 8 vCPUs (AMD EPYC)."]}